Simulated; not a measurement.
{"formula": "Y6Mg2C", "space_group": "C2/m", "property": "orbital make-up of the electronic states", "method": {"name": "r²SCAN, with Löwdin's projections of the states", "program": "our DFT code", "known_error": "In our tests on 61 crystals, our DFT code and VASP agreed within 0.05 eV on a centre and 1 point on a share nine times in ten, but another choice of orbitals often changes a share by 10 to 60% of itself, and typically moves a centre by 0.1 eV, or by 0.3 for an early metal's d and 0.7 for a metal's p."}, "notes": ["Our DFT code projects the states on free atoms' orbitals, made orthogonal by Löwdin's method, and our own script averages over energy, so counts and shares are approximate.", "A shell's centre is the mean energy of the middle 80% of its filled states, over all its element's atoms, and its marks are the means around their 10% and 90% points. Its count includes its share of the bonds, so a formally empty shell has one too.", "Energies are from the Fermi level, and states are counted down to −17 eV. A shell may have gaps between its marks, so its centre is a mean and needn't be a level. Weight in a distant band can pull a mark far out, and the centre too.", "Densities of states are of both spins, and are converged to about 5%, except beside narrow peaks and in dips. Those at the Fermi level are averaged over about 0.1 eV, so beside a steep edge they take in its tail.", "The rest of the states lies in shells that aren't named, such as most elements' outer s, or in no orbital, as between the atoms. Most metals' empty p shells aren't projected on, so their neighbours' counts and shares take in part of that weight.", "The d shell of Y is wide enough to take in part of the neighbours' states, so its weight in the filled states and at the Fermi level can be too high."], "values": {"filled_shells": {"Y 4d": {"electrons_per_atom": 2.1, "centre_eV": -1.2, "lower_mark_eV": -3.4, "upper_mark_eV": -0.2}, "C 2p": {"electrons_per_atom": 3.4, "centre_eV": -2.61, "lower_mark_eV": -3.4, "upper_mark_eV": -1.1}}, "states_at_the_fermi_level_per_eV_per_atom": 0.43, "mean_states_per_eV_per_atom_in_ranges_from_the_fermi_level": {"−1.5 to 0 eV": 0.92, "−0.3 to 0 eV": 0.93, "0 to 0.3 eV": 0.61, "0 to 1.5 eV": 0.95}, "shares_at_the_fermi_level_percent": {"Y 4d": 83, "C 2p": 1, "the rest": 16}, "states_at_the_fermi_level_per_eV_per_atom_of_its_element": {"Y 4d": 0.53, "C 2p": 0.047}}, "structure": {"cell": {"a": 12.21, "b": 7.086, "c": 7.066, "beta": 125.31}, "sites": [["Y", "4i", 0.2433, 0, 0.2866], ["Y", "8j", 0.0216, 0.2434, 0.7788], ["Mg", "4i", 0.2506, 0, 0.7517], ["C", "2a", 0, 0, 0]], "relaxed_in": "r²SCAN", "starting_structure": "a calculated one from the Alexandria database"}, "ground_state": {"method": "r²SCAN", "program": "our DFT code", "energy_above_hull_meV_per_atom": 8, "magnetic_order": "none"}, "notes_on_the_results": {"notes": ["Within 1.5 eV of the Fermi level the density of states, per eV and atom and averaged over about 0.1 eV, is highest (1.56) at +0.95 eV. Within 1.5 eV of the Fermi level it is lowest (0.42) at +0.05 eV."]}, "run_times": {"this_property": ["Our DFT code, r²SCAN single point with density of states (9 atoms, 7×7×7 k-mesh, 13×13×13 k-mesh for the density of states): 45 s on 16 vCPUs (AMD EPYC)."]}}